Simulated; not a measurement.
{"formula": "Hf2Au6Ga", "space_group": "C2/m", "property": "Bader charges", "method": {"name": "r²SCAN, with Bader's analysis of the density", "program": "our DFT code", "known_error": "In our tests on over 100 crystals, our DFT code's and VASP's mean charges of an element differed by 0.01 e in the median, and by about 0.3 e at most, in perchlorates, where our DFT code's match a calculation with all the electrons."}, "notes": ["Sites are numbered by element in the order of the structure's list, and are given only where an element's atoms differ by 0.05 e or more.", "A Bader charge is not an oxidation state: in a salt it's usually smaller, and in an alloy it also counts how the atoms share the space.", "Our own script averages the atoms' charges, and gives any maximum of the density on a bond between two like atoms of a non-metal or metalloid to those atoms.", "Electrons between the atoms, as in an electride, count as an atom's unless the density has a maximum there.", "The values leave out spin–orbit coupling."], "values": {"mean_charges_e": {"Hf": 1.9, "Au": -0.74, "Ga": 0.63}, "charges_of_unlike_sites_e": {"Au1": -0.56, "Au2": -0.83}, "mean_basin_volumes_Å3": {"Hf": 12.9, "Au": 20.5, "Ga": 13.6}}, "structure": {"cell": {"a": 4.983, "b": 15.109, "c": 4.958, "beta": 119.64}, "sites": [["Hf", "4g", 0, 0.1634, 0], ["Au", "4i", 0.329, 0, 0.1701], ["Au", "8j", 0.1668, 0.3346, 0.332], ["Ga", "2c", 0, 0, 0.5]], "relaxed_in": "r²SCAN", "starting_structure": "a calculated one from the Alexandria database"}, "ground_state": {"method": "r²SCAN", "program": "our DFT code", "energy_above_hull_meV_per_atom": 46, "magnetic_order": "none"}, "run_times": {"this_property": ["Our DFT code, r²SCAN single point with Bader charges (9 atoms, 600 k-points): 34 s on 16 vCPUs (Intel Xeon)."]}}